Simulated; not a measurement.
{"formula": "HgSn2Bi2", "space_group": "C2/m", "property": "electric field gradients and quadrupole couplings", "method": {"name": "r²SCAN+rVV10", "program": "dft", "known_error": "These runs use's own PAW data, which differ from the ground state's."}, "notes": ["Spin–orbit coupling is left out, which can move the gradients at and beside Hg, Sn and Bi. In our tests it moved some heavy elements' by next to nothing, and Bi's in Bi₂Se₃ by over half.", "We haven't compared a gradient at Hg with measurement, so the known error doesn't cover it."], "caution": "Some of these results are doubtful; see the notes after them.", "values": {"sites": {"Hg": {"Vzz_1e21_V_per_m2": -6.39, "asymmetry": 0.59, "isotope": "201Hg", "quadrupole_coupling_size_MHz": 59.8, "highest_NQR_line_MHz": 31.6}, "Sn": {"Vzz_1e21_V_per_m2": -6.42, "asymmetry": 0.07}, "Bi": {"Vzz_1e21_V_per_m2": -19.9, "asymmetry": 0.13, "Vzz_axis": "along its bonds to Hg and Sn", "isotope": "209Bi", "quadrupole_coupling_size_MHz": 203, "highest_NQR_line_MHz": 33.7}}}, "structure": {"cell": {"a": 12.096, "b": 5.319, "c": 4.7, "beta": 108.07}, "sites": [["Hg", "2a", 0, 0, 0], ["Sn", "4i", 0.4099, 0, 0.1822], ["Bi", "4i", 0.1963, 0, 0.6193]], "relaxed_in": "r²SCAN+rVV10", "starting_structure": "a calculated one from the Alexandria database"}, "ground_state": {"method": "r²SCAN+rVV10", "program": "dft", "energy_above_hull_meV_per_atom": 85, "magnetic_order": "none"}, "notes_on_the_results": {"notes": ["The gradients are for atoms at rest. Vzz is the tensor's principal value of largest size. A coupling is the size of eQVzz/h, for the isotope's tabulated quadrupole moment Q (Stone, IAEA, INDC(NDS)-0833, 2021, and for Bi arXiv:2503.19488).", "By Löwdin's projections in the DFT code, Bi's p orbital along the axis of Vzz holds 1.17 electrons, and the two across it 1.03 each on average. These counts move charge from anions to cations, so they compare only between sites with like neighbours, and to about 0.03 electron. In our tests an imbalance of under 0.2 electron followed the gradient poorly.", "At Hg and Sn, a coarser mesh of k-points may change the gradient by up to a quarter, or by 0.04 × 10²¹ V/m² where it is small.", "The remaining notes are on the crystal's structure and ground state.", "The crystal's relaxation began in space group P-1 with 5 atoms in the primitive cell, and ended within 0.03 Å of the higher symmetry of space group C2/m."]}, "run_times": {"this_property": ["r²SCAN+rVV10 single point with electric field gradients (5 atoms, 3,042 k-points): 88 s on 16 vCPUs (Intel Xeon).", "r²SCAN+rVV10 single point with electric field gradients on a coarser k-mesh as a check (5 atoms, 1,400 k-points): 3.6 min on 4 vCPUs (Intel Xeon).", "r²SCAN+rVV10 single point (5 atoms, 693 k-points): 16 s on 16 vCPUs (AMD EPYC).", "Together these used 42 vCPU-minutes."]}}